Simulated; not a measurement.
{"formula": "MgCu4Ag", "space_group": "F-43m", "property": "plasma frequency and Fermi velocity", "method": {"name": "r²SCAN", "program": "The DFT code and BoltzTraP2 26.3.1", "known_error": "In our tests on 28 metals, its plasma frequencies missed the measured ones by 13% in the median and were mostly too high, most of all in the magnets Fe and FeSn, at 1.7 and 2.6 times the measured."}, "notes": ["BoltzTraP2 interpolated the bands from 1330 irreducible k-points. The sums over the Fermi surface are at 300 K, without spin–orbit coupling. The plasma frequency is Drude's, unscreened. All electrons are taken to have one mean free path λ, which isn't calculated. Correlations that make electrons heavier are left out."], "values": {"plasma_frequency_eV": 6.32, "rms_fermi_velocity_1e5_m_per_s": 8.34, "resistivity_times_mean_free_path_1e-16_ohm_m2": 10.9}, "structure": {"cell": {"a": 6.901}, "sites": [["Mg", "4a", 0, 0, 0], ["Cu", "16e", 0.625, 0.625, 0.625], ["Ag", "4c", 0.25, 0.25, 0.25]], "relaxed_in": "r²SCAN", "starting_structure": "a calculated one from the Alexandria database"}, "ground_state": {"method": "r²SCAN", "program": "dft", "energy_above_hull_meV_per_atom": 14, "magnetic_order": "none"}, "notes_on_the_results": {"notes": ["On their own k-mesh, these sums have 0.30 states per eV and atom at the Fermi level."]}, "run_times": {"this_property": ["r²SCAN single point with band energies, 7 runs (6 atoms, 8×8×8 k-mesh): from 8 s (bands at 45 k-points) to 36 s (bands at 320 k-points) on 4 vCPUs (Intel Xeon), summing to 3.0 min.", "r²SCAN single point with band energies, 2 runs (6 atoms, 8×8×8 k-mesh): 23 s (bands at 560 k-points) and 23 s (bands at 1,330 k-points) on 16 vCPUs (Intel Xeon).", "BoltzTraP2, band interpolation and Boltzmann transport, 5 runs (6 atoms, 4 bands): from 9 s (45 irreducible k-points) to 33 s (1,330 irreducible k-points) on 4 vCPUs (AMD EPYC), summing to 79 s.", "Together these used 30 vCPU-minutes."]}}